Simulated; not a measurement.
{"formula": "SrB6", "space_group": "Pm-3m", "property": "an insulator's gap by self-consistent GW, with excitons in the screening", "method": {"name": "QSGW with the vertex, starting from the crystal as relaxed in HSE06", "program": "VASP 6.6.1; our DFT code", "as_run": ["QSGW with the vertex, by VASP on top of our DFT code's G₀W₀, on the structure that HSE06 relaxed in our DFT code, without spin–orbit coupling or phonons. Starting from HSE06, the levels and orbitals are iterated in both G and the screening, first plainly and then with the attraction between electrons and holes in the screening."], "by_quantity": ["band gap, least direct gap: QSGW with the vertex"], "in_general": "Quasiparticle self-consistent GW, with a vertex that adds the attraction between electrons and holes to its screening, and so removes most of plain QSGW's excess. A like method missed measured gaps by 0.3 eV on average over 101 crystals (Großmann and colleagues, 2025). Spin–orbit coupling and phonons, which both narrow gaps, are left out. Our DFT code calculates the first step and VASP the further cycles. Our own scripts extrapolate the first step in plane waves and k-points, add the cycles' change, corrected for their coarse mesh, and interpolate onto denser bands.", "caveats": ["The vertex's step is from 32 k-points, with 13 filled bands and 24 empty ones. The numerical error is about ±0.10 eV, its largest part from the vertex's bands and cycles."]}, "notes": ["The attraction between electrons and holes makes the electrons screen more strongly, and that is what narrows the gap."], "values": {"band_gap_by_QSGW_with_the_vertex_in_eV": 0.85, "least_direct_gap_by_QSGW_with_the_vertex_in_eV": 0.85}, "structure": {"cell": {"a": 4.183}, "sites": [["Sr", "1a", 0, 0, 0], ["B", "6f", 0.2039, 0.5, 0.5]], "relaxed_in": "HSE06", "starting_structure": "a measured one from the Crystallography Open Database"}, "notes_on_the_results": {"notes": ["QSGW with the vertex, by VASP on top of our DFT code's G₀W₀, on the structure that HSE06 relaxed in our DFT code, without spin–orbit coupling or phonons. Starting from HSE06, the levels and orbitals are iterated in both G and the screening, first plainly and then with the attraction between electrons and holes in the screening.", "Band gap by QSGW with the vertex: 0.85 eV, direct, at X.", "Between the two edge states HSE06 gives a gap of 0.44 eV, one step of GW from it gives 0.86, QSGW gives 0.97 and QSGW with the vertex gives 0.85."], "on_the_method": {"uncertainty_of_the_calculation": {"band gap": "0.1 eV"}}}, "run_times": {"this_calculation": ["Our DFT code, G₀W₀@HSE06 quasiparticle energies with their ground state, 3 runs (7 atoms, 180 bands, 100 eV screening cutoff): from 6 s (2×2×2 k-mesh) to 25 s (256 k-points) on 4 vCPUs (AMD EPYC), summing to 46 s.", "Our DFT code, G₀W₀@HSE06 quasiparticle energies with their ground state, 3 runs (7 atoms, 2×2×2 k-mesh): from 5 s (366 bands, 165 eV screening cutoff) to 14 s (1,344 bands, 400 eV screening cutoff) on 16 vCPUs (AMD EPYC), summing to 28 s.", "Our DFT code, r²SCAN single point with band energies (7 atoms, 686 k-points, bands at 19 k-points): 4 s on 4 vCPUs (AMD EPYC)."]}}